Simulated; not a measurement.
{"formula": "NiCl2", "space_group": "R-3m", "property": "the electronic and static permittivities, Born charges and optical vibrations at Γ", "method": {"name": "the dielectric response, starting from the crystal as relaxed in PBE+U (U = 6.2 eV on Ni)", "program": "our DFT code", "run_in": "PBE+U", "as_run": ["Our DFT code calculated the response to a field and the vibrations at Γ by perturbation theory in PBE+U, for the relaxed crystal, in its magnetic order."], "by_quantity": ["birefringence: PBE+U, of the electrons alone, at long wavelengths; in size", "refractive index: PBE+U, of the electrons alone, at long wavelengths"], "in_general": "Perturbation theory gives the electronic permittivity and, except in most magnets, the Born charges. Where it can't take the ground state's functional, another stands in. Harmonic vibrations give the ions' part. Against measurements, r²SCAN's electronic permittivity was typically 5% off (HSE06's 2%), at worst 31% high or 66% low, and the top frequency 3%. Across 120 crystals, r²SCAN's static permittivity was typically 4% off below 20, and 21% above. Our DFT code gives the electrons' response and force constants. A repeat uses VASP. Our own scripts take slopes where runs give only forces or Berry phases, impose symmetry and sum rules, find the modes, and apply Gonze and Lee's formulas."}, "notes": ["Our DFT code calculated the response to a field and the vibrations at Γ by perturbation theory in PBE+U, for the relaxed crystal, in its magnetic order."], "caution": "Some of these results are doubtful; see the notes after them.", "values": {"electronic_permittivity": 3.15, "static_permittivity": 5.1, "refractive_index": 1.775, "birefringence": 0.332, "lowest_optical_vibration_at_Γ_in_cm⁻¹": 152, "highest_vibration_at_Γ_without_the_longitudinal_shift_in_cm⁻¹": 273, "highest_vibration_at_Γ_with_the_longitudinal_shift_in_cm⁻¹": 286}, "structure": {"cell": {"a": 3.541, "c": 20.341}, "sites": [["Ni", "3a", 0, 0, 0], ["Cl", "6c", 0, 0, 0.2675]], "relaxed_in": "PBE+U (U = 6.2 eV on Ni)", "starting_structure": "a measured one from the Crystallography Open Database"}, "notes_on_the_results": {"notes": ["Electronic permittivity ε∞, with the ions held: 3.53 in the plane of a and b and 2.39 along c, with a mean of 3.15. Well below the gap and above the vibrations, the mean gives a refractive index of 1.775, and the birefringence is 0.332, with the lower index for a field along c.", "Born charges in e, as means over directions: Ni +1.84 (principal values +0.89, +2.31 and +2.31), Cl −0.92 (principal values −1.15, −1.15 and −0.44).", "Static permittivity, with the ions free and the cell held: 6.27 in the plane of a and b and 2.61 along c, with a mean of 5.05. Of the 1.90 that the ions add to the mean, 1.83 comes from the vibration at 201 cm⁻¹ (kinetic energy 55% Ni and 45% Cl). The polar vibrations' mean frequency, weighted by what each adds and taken over inverse squares, is 203 cm⁻¹.", "Optical vibrations at Γ, without the longitudinal shift, in cm⁻¹: 152 (×2), 201* (×2), 244, 273*. Those marked * are infrared-active. The lowest one's kinetic energy is 100% Cl, and the highest one's 55% Ni and 45% Cl. With the field that a long polar wave brings, the highest frequency in any direction is 286 cm⁻¹."], "on_the_method": {"caveats": ["Its layers, chains or molecules are all but unbound in this functional, so its volume probably depends on where the relaxation stopped."]}}, "run_times": {"this_calculation": ["Our DFT code, PBE+U DFPT Γ-point phonons, permittivity and Born charges with their ground state (3 atoms, 196 k-points, 256-point k-mesh for the field's response in a reduced basis, spin-polarised): 93 s on 4 vCPUs (AMD EPYC)."]}}